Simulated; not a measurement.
{"formula": "PbCPH6Br3", "space_group": "Pm", "property": "electric field gradients and quadrupole couplings", "method": {"name": "r²SCAN+rVV10", "program": "dft", "known_error": "In our tests on 74 crystals, 83 quadrupole couplings of various elements lay typically 10% from the measured ones, and within 25% four times in five, though small ones can be far off."}, "notes": ["The gradients are for atoms at rest. Vzz is the tensor's principal value of largest size. A coupling is the size of eQVzz/h, for the isotope's tabulated quadrupole moment Q (Stone, IAEA, INDC(NDS)-0833, 2021). A site's number counts its element's sites in the structure's order.", "Spin–orbit coupling is left out, which can move the gradients at and beside Pb. In our tests it moved some heavy elements' by next to nothing, and Bi's in Bi₂Se₃ by over half.", "We haven't compared a gradient at Pb with measurement, so the known error doesn't cover it.", "Our tests had no ²H. Where water or a CH₃, NH₃ or NH₄ group turns, a measured coupling is an average, and can be far smaller.", "The remaining notes are on the crystal's structure and ground state.", "Without spin–orbit coupling, the gap in r²SCAN+rVV10 of a halide of Tl or Pb is typically about 10% too narrow.", "With spin–orbit coupling a gap in r²SCAN+rVV10 is usually too narrow, so it needn't be nearer the real one than the gap without."], "caution": "The crystal's structure or ground state is in some doubt; see the notes after the results.", "values": {"sites": {"Pb": {"Vzz_1e21_V_per_m2": -4.41, "asymmetry": 0.68}, "C": {"Vzz_1e21_V_per_m2": 1.77, "asymmetry": 0.12}, "P": {"Vzz_1e21_V_per_m2": 0.67, "asymmetry": 0.01}, "H1": {"Vzz_1e21_V_per_m2": 2.79, "asymmetry": 0.03, "isotope": "2H", "quadrupole_coupling_size_MHz": 0.193, "highest_NQR_line_MHz": 0.146}, "H2": {"Vzz_1e21_V_per_m2": 1.74, "asymmetry": 0.02, "isotope": "2H", "quadrupole_coupling_size_MHz": 0.12, "highest_NQR_line_MHz": 0.091}, "H3": {"Vzz_1e21_V_per_m2": 2.71, "asymmetry": 0.03, "isotope": "2H", "quadrupole_coupling_size_MHz": 0.187, "highest_NQR_line_MHz": 0.142}, "H4": {"Vzz_1e21_V_per_m2": 1.58, "asymmetry": 0.02, "isotope": "2H", "quadrupole_coupling_size_MHz": 0.109, "highest_NQR_line_MHz": 0.083}, "Br1": {"Vzz_1e21_V_per_m2": 20.2, "asymmetry": 0.08, "Vzz_axis": "along a", "isotope": "79Br", "quadrupole_coupling_size_MHz": 151, "highest_NQR_line_MHz": 75.4}, "Br2": {"Vzz_1e21_V_per_m2": 22.1, "asymmetry": 0.04, "Vzz_axis": "along c (towards a neighbouring Pb)", "isotope": "79Br", "quadrupole_coupling_size_MHz": 165, "highest_NQR_line_MHz": 82.5}, "Br3": {"Vzz_1e21_V_per_m2": 20.1, "asymmetry": 0.04, "Vzz_axis": "along b (towards a neighbouring Pb)", "isotope": "79Br", "quadrupole_coupling_size_MHz": 150, "highest_NQR_line_MHz": 74.9}}}, "structure": {"cell": {"a": 5.966, "b": 6.052, "c": 5.995, "beta": 95.6}, "sites": [["Pb", "1a", 0, 0, 0], ["C", "1b", 0.387, 0.5, 0.5996], ["P", "1b", 0.5944, 0.5, 0.405], ["H", "1b", 0.2211, 0.5, 0.5058], ["H", "1b", 0.8104, 0.5, 0.518], ["H", "2c", 0.4077, 0.3523, 0.7038], ["H", "2c", 0.5726, 0.3126, 0.2667], ["Br", "1a", 0.5, 0, -0.0234], ["Br", "1a", 0.9652, 0, 0.5088], ["Br", "1b", 0.9966, 0.5, 0.0268]], "relaxed_in": "r²SCAN+rVV10", "starting_structure": "a calculated one from the Alexandria database"}, "ground_state": {"method": "r²SCAN+rVV10", "program": "dft", "energy_above_hull_meV_per_atom": 3, "magnetic_order": "none"}, "notes_on_the_results": {"notes": ["By Löwdin's projections, Br1's p orbital along the axis of Vzz holds 1.67 electrons, and the two across it 1.91 each on average; Br2's p orbital along the axis of Vzz holds 1.66 electrons, and the two across it 1.94 each on average; Br3's p orbital along the axis of Vzz holds 1.68 electrons, and the two across it 1.93 each on average. These counts move charge from anions to cations, so they compare only between sites with like neighbours, and to about 0.03 electron. In our tests such counts followed large changes of a gradient, but not always those of about 10%.", "The remaining notes are on the crystal's structure and ground state.", "The crystal's strongest bonds, judged by their lengths, formed layers before its relaxation, and now form a three-dimensional network."]}, "run_times": {"this_property": ["r²SCAN+rVV10 single point with electric field gradients (12 atoms, 168 k-points): 7 s on 16 vCPUs (Intel Xeon).", "r²SCAN+rVV10 single point (12 atoms, 168 k-points): 6 s on 16 vCPUs (AMD EPYC).", "Together these used 3.5 vCPU-minutes."]}}